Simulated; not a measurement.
{"formula": "Sr2P2O7", "space_group": "C2/m", "property": "lattice thermal conductivity", "of": {"temperature_K": 300}, "method": {"name": "harmonic phonons by finite displacements in r²SCAN", "program": "Our DFT code for the forces and phonopy 4.13 for the interpolation, with our own scripts for the force constants and sums", "known_error": "In our tests of r²SCAN, 11 of 136 crystals with a measured structure had an imaginary mode, and in 7 crystals whose lowest mode was at 20i to 73i cm⁻¹, VASP's lay within 9 cm⁻¹ of it."}, "notes": ["Wavevectors q are in the reciprocal axes of the conventional cell. After ≡ comes the shortest equivalent one.", "The remaining notes are on the crystal's structure and ground state.", "The gap in r²SCAN is typically 20 to 30% too narrow, by our tests."], "caution": "Some of these results are doubtful; see the notes after them.", "values": {"conductivity_W_per_m_K": null}, "structure": {"cell": {"a": 7.167, "b": 9.622, "c": 4.771, "beta": 99.68}, "sites": [["Sr", "4g", 0, 0.3064, 0], ["P", "4i", 0.2087, 0, 0.4189], ["O", "2c", 0, 0, 0.5], ["O", "4i", 0.3453, 0, 0.6988], ["O", "8j", 0.2237, 0.132, 0.2476]], "relaxed_in": "r²SCAN", "starting_structure": "a calculated one from the Alexandria database"}, "ground_state": {"method": "r²SCAN", "program": "our DFT code", "energy_above_hull_meV_per_atom": 70, "magnetic_order": "none"}, "notes_on_the_results": {"notes": ["No conductivity was calculated, since the Boltzmann equation needs every phonon to be real.", "There are imaginary modes at 8 of the 9 wavevectors that were calculated. The lowest calculated mode is 75i cm⁻¹ at q = (1, 0, 1/2) ≡ (0, 1, 1/2). It has 71% of its kinetic energy on O and 26% on Sr. O moves furthest. So the crystal would distort at 0 K, unless zero-point motion prevents it. Heat can make such a structure stable, which harmonic phonons can't show.", "The remaining notes are on the crystal's structure and ground state.", "The crystal lies 70 meV per atom above another structure of this formula, a measured one (COD 1542122) in space group Pnma."]}, "run_times": {"this_property": ["Our DFT code, r²SCAN single point, 23 runs (11 atoms, 128 k-points): 18 to 59 s each on 4 vCPUs (Intel Xeon), summing to 15 min.", "Our DFT code, r²SCAN single point, 104 runs: from 6 s (22 atoms, 64 k-points) to 58 s (44 atoms, 32 k-points) on 16 vCPUs, summing to 31 min.", "Our DFT code, r²SCAN DFPT permittivity and Born charges with their ground state (11 atoms, 75 k-points, further k-points of its own for the field's response): 9 s on 16 vCPUs (AMD EPYC).", "phonopy, phonon spectrum and thermal properties from given force constants (11 atoms): 4 s on 4 vCPUs (AMD EPYC).", "phonopy, phonon density of states from given force constants (11 atoms): 2 s on 4 vCPUs (AMD EPYC).", "Together these used 9.2 vCPU-hours."]}}